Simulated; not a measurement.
{"fragment": "O", "formula": "O", "face": "NiSi(010)", "about": "Part of a network of reactions for the thermal atomic layer deposition of NiSi on itself. The slab was cut from the crystal at rev-vdW-DF2's lattice (a = 5.156, b = 3.364, c = 5.600 Å), and is 6.7 Å thick, with its lowest 40% of atoms held and Ni and Si outermost. In rev-vdW-DF2 its surface energy is 16% above that of the lowest face that was tried, (111), at chemical potentials midway between those of the film's equilibria with its two neighbouring solids. In rev-vdW-DF2's tests of this slab with Cl, CO and an adatom, a finer k-mesh than the energies' moved an energy of adsorption by up to 0.01 eV (0.9%), a wider cell (where the site was the same) by 0.05 eV (3.9%), and more held layers by 0.03 eV (2.3%), where the percentages are of those energies' mean size. Large adsorbates in the wide cell also shift the top atoms sideways, by up to 0.5 Å, which those tests don't cover. ", "method": "Plane-wave PAW DFT. rev-vdW-DF2 made the structures and vibrations, from starts that learned potentials proposed, and r²SCAN+rVV10, optB88-vdW and RPBE are single points on those structures. optB88-vdW is close kin to rev-vdW-DF2, so their agreement shows little, and RPBE has no dispersion, so it binds large fragments too weakly. A star marks what is adsorbed. Each fragment is alone in its cell on a clean face, where a film that grows is crowded and rough. Energies are electronic, with no zero-point energy unless they say so. The slab is Ni40Si40, with its lowest 32 atoms held, in a cell of 1.16 nm² by 20 Å, with a dipole correction. Its k-mesh is 2×2 shifted for structures and 3×3 shifted for energies, which are extrapolated from a Gaussian smearing of 0.2 eV. Each energy had a search for lower electronic states. rev-vdW-DF2's also tested for a magnet, and the other methods have spin only where it found one. Free molecules and solids were relaxed in rev-vdW-DF2 too, in cells and meshes of their own, and each method has one cutoff for them and the slab. Atoms count as bonded within 1.22 times the sum of their covalent radii plus 0.1 Å, and hollows of different stacking aren't told apart. Wavenumbers are with the slab held still, so by the reduced mass the stretch of a bond to one of its atoms is too low, by up to about half where that atom is much the lighter.", "search": "The learned potential PET-MAD relaxed 32 starts, which were made by docking it at random sites. Another learned potential relaxed 48 more starts. DFT relaxed 2 of the proposed structures.", "known_errors": ["Against 9 binding energies of H, O and small molecules on Ru, Rh and Ir, derived from measurements, the mean absolute error was 0.33 eV (29% of the mean size) in rev-vdW-DF2, 0.49 (43%) in r²SCAN+rVV10, 0.33 (29%) in optB88-vdW and 0.29 (25%) in RPBE. In rev-vdW-DF2, all of them were too strong. RPBE's error is mostly that of NH₃ and two alkanes, which it binds too weakly or not at all. In rev-vdW-DF2, 7 differences between them of over 0.2 eV (0.61 on average) were 25% off, and 100% had the right sign. So rev-vdW-DF2 missed our pass mark (0.2 eV and 25%, with differences under 50% off and 85% right in sign). Trends between faces are barely tested. No measured case had a halogen, a precursor or a large ligand, or was on Mo or a compound.", "A random 75 early fragments were searched again, about three times as hard and from another seed. In rev-vdW-DF2 that found a state over 0.1 eV lower (3% of a mean formation energy) in 6 of them, by at most 0.8 eV. The larger ones among them had had about 50 to 65 starts on PET-MAD, where later ones have 112."], "formation_energy_eV": {"reaction": "H2O(g) → O* + H2(g)", "rev-vdW-DF2": -1.23, "r²SCAN+rVV10": -1.33, "optB88-vdW": -1.36, "RPBE": -0.88, "range": "0.48 eV, 40% of their mean size (0.13 eV without RPBE)", "signs": "agree"}, "in_rev-vdW-DF2": {"bonded": "O to 2 Si", "bonds_to_the_slab_Å": {"O1–Si(s)": [1.72, 1.72]}, "bader_charge_e": -1.57, "work_function_eV": {"clean": 5.01, "with_it": 5.08}, "largest_move_of_a_slab_atom_Å": 0.36, "wavenumbers_cm-1": "203 511 537", "poses_and_their_eV_above_it_on_the_structures_mesh": [["O to 2 Si", 0.0], ["O to 2 Ni and 1 Si", 0.67]], "structure_Å": "O1 0.00 0.00 1.04; Si(s) 0.90 -1.09 0.05; Si(s) -0.99 0.99 0.04"}, "run_times": ["a search for a fragment's poses with the learned potential PET-MAD (81 atoms): 82 s on 16 vCPUs (AMD EPYC).", "relaxations with a learned potential, and not DFT (81 atoms): 8 s on one shared H100.", "rev-vdW-DF2 relaxation of a slab, 3 runs (80 to 81 atoms): 39 to 102 s each on 16 vCPUs (AMD EPYC, Intel Xeon).", "rev-vdW-DF2 single point on a slab, with a search for lower electronic states, 3 runs (80 to 81 atoms): 25 to 274 s each on 16 vCPUs (AMD EPYC).", "r²SCAN+rVV10 single point on a slab, with a search for lower electronic states, 2 runs (80 to 81 atoms): 161 to 361 s each on 16 vCPUs (Intel Xeon).", "optB88-vdW single point on a slab, with a search for lower electronic states, 2 runs (80 to 81 atoms): 36 to 71 s each on 16 vCPUs (AMD EPYC, Intel Xeon).", "RPBE single point on a slab, with a search for lower electronic states, 2 runs (80 to 81 atoms): 18 to 29 s each on 16 vCPUs (AMD EPYC).", "rev-vdW-DF2 force constants of an adsorbate by finite differences in the DFT code (81 atoms): 230 s on 16 vCPUs (Intel Xeon)."]}